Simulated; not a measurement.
{"formula": "KSb(NO3)F3", "space_group": "Pbca", "property": "effective masses", "method": {"name": "r²SCAN without spin–orbit coupling or phonons, as the bare bands' conductivity masses, averaged over each edge's carriers at 300 K", "program": "The DFT code and BoltzTraP2 26.3.1"}, "notes": ["A carrier's mass is the harmonic mean over directions.", "The distance to the next band is the least at one k-point, among the states within 0.1 eV of the edge.", "Values are capped at 50 mₑ. A heavier mass is only rough, and the interpolation's noise can make it far too light.", "Coordinates of k are in the reciprocal axes of the conventional cell.", "The remaining notes are on the crystal's structure and ground state.", "The gap in r²SCAN is typically 20 to 30% too narrow, by our tests."], "caution": "Some of these results are doubtful; see the notes after them.", "structure": {"cell": {"a": 7.867, "b": 18.039, "c": 7.859}, "sites": [["K", "8c", 0.0758, 0.1848, 0.0761], ["Sb", "8c", 0.0738, 0.1071, 0.5503], ["N", "8c", 0.1295, 0.0045, 0.1426], ["O", "8c", 0.0238, 0.0395, 0.2286], ["O", "8c", 0.1508, 0.5647, 0.6721], ["O", "8c", 0.2123, 0.0346, 0.0277], ["F", "8c", 0.0829, 0.6843, 0.039], ["F", "8c", 0.1229, 0.1795, 0.7286], ["F", "8c", 0.2373, 0.1577, 0.4034]], "relaxed_in": "r²SCAN", "starting_structure": "a measured one from the Crystallography Open Database"}, "values": {"electron_mass_mₑ": 7.2, "electron_masses_by_direction_mₑ": {"along c": 3.7, "along a": 7.0, "along b": "over 50"}, "electron_density_of_states_mass_mₑ": 12, "effective_density_of_conduction_states_at_300_K_per_cm3": 1.1e+21, "conduction_bottom_at": "zone-boundary point k = (0.5, 0, 0)", "distance_to_the_next_conduction_band_eV": 0.0, "hole_mass_mₑ": 4.0, "hole_masses_by_direction_mₑ": {"along c": 2.6, "along a": 2.8, "along b": "over 50"}, "hole_density_of_states_mass_mₑ": 4.7, "effective_density_of_valence_states_at_300_K_per_cm3": 2.6e+20, "valence_top_at": "Γ", "distance_to_the_next_valence_band_eV": 0.0}, "ground_state": {"method": "r²SCAN", "program": "dft", "energy_above_hull_meV_per_atom": 115, "magnetic_order": "none"}, "notes_on_the_results": {"notes": ["Electrons, whose edge lies at the zone-boundary point k = (0.5, 0, 0): 3.67 mₑ along c, 6.95 along a and 1200 along b, with a harmonic mean of 7.19. Their density-of-states mass, with all bands and valleys, is 12.1 mₑ. Four bands meet at the edge, to within 5 meV.", "Holes, whose edge lies at Γ: 2.60 mₑ along c, 2.77 along a and 420 along b, with a harmonic mean of 4.00. Their density-of-states mass, with all bands and valleys, is 4.71 mₑ. Two bands meet at the edge, to within 5 meV."], "on_the_method": {"known_error": "We have no test on bands as narrow as its electrons' and holes', whose masses depend strongly on the functional, and whose real carriers often hop as small polarons."}}, "run_times": {"this_property": ["r²SCAN single point with band energies, 5 runs (72 atoms, 8 k-points): from 21 s (bands at 18 k-points) to 4.5 min (bands at 320 k-points) on 16 vCPUs (AMD EPYC), summing to 12 min.", "BoltzTraP2, band interpolation and Boltzmann transport (72 atoms, 20 bands, 158 irreducible k-points): 4 s on 4 vCPUs (Intel Xeon).", "Together these used 3.1 vCPU-hours."]}}